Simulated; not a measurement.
{"title": "COF₂ breaking its C–F bond, on bare monoclinic ZrO₂(-111)", "sort": "an etchant's dissociation", "process": "chemical etching, by neutral molecules or atoms in a vacuum, with no ions, light or solvent", "equation": "the surface + COF₂(g) → COF (on 1 O and 1 Zr) + F (on 1 Zr)", "notation": "A star marks an atom that is bound to the rest of the solid, a dot a dangling bond, and (g) one molecule or atom in the gas.", "surface": "bare monoclinic ZrO₂(-111).", "molecules": ["COF₂, carbonyl fluoride"], "series": [{"series": "A molecule breaks one of its bonds on a bare surface (the surface: bare monoclinic ZrO₂(-111))", "what_changes": "the etchant", "here": "COF₂"}, {"series": "A molecule breaks one of its bonds on a bare surface (the etchant: COF₂)", "what_changes": "the surface and its site", "here": "bare monoclinic ZrO₂(-111)"}], "method": {"slab": "The slab was cut from the bulk crystal, with 3 trilayers, of which the lowest is held. Its back is bare and relaxed. For this record DFT relaxed all but the 36 held atoms of the slab's 108 (Zr₃₆O₇₂), in a periodic cell of 11.97 by 12.18 Å at 114° (1.33 nm²) that is 25 Å high. The cell's sides and the held atoms' places were set beforehand, with our DFT code, another plane-wave PAW code.", "dft": "Plane-wave PAW DFT in VASP 6.6.1, with a cutoff of 500 eV, the Γ point alone, Gaussian smearing of 0.01 eV and a dipole correction. Each gas is one molecule in a box, at the same cutoff. The PAW datasets are VASP's C_GW_new, F_GW_new, O_GW_new and Zr_sv_GW, whose projectors are applied in real space on slabs. Structures were converged on r²SCAN+rVV10's own forces, to 0.03 eV/Å unless a doubt says otherwise, by our optimiser, in which a learned potential only chooses the next point. Each energy is then a single point from a fresh start, with its total moment held at a whole number. Where a closed shell on a slab had orbitals that polarise easily, or a narrow gap, a start with opposed moments was tried too, and a triplet if that won, if the gap was narrow or, in r²SCAN+rVV10, if one atom had filled and empty levels close together. A molecule with a small gap was tried at other total moments. Other methods began from r²SCAN+rVV10's moments, and on a slab kept an open shell's total. The lowest state is given, and that search can miss a lower one. The values in HSE06-D3(BJ), rev-vdW-DF2 and RPBE are such single points on r²SCAN+rVV10's structures, and not those methods' own minima or saddles. RPBE has no dispersion term, so can put a state that dispersion binds, as it does a large adsorbed molecule, far too high. Short launches in RPBE start each run, seed its spins, and print the charges of r²SCAN+rVV10's orbitals, which they then hold still. Their energies and forces, of which VASP can warn, aren't used. HSE06's exact exchange is on VASP's coarser grid (PRECFOCK = Fast), which by an estimate puts about 1% of such cases off by 0.02 to 0.05 eV, or over 10% of a small value.", "search": "Paths were searched with the potential PET-MAD (PET-MAD-S 1.6, learned from r²SCAN without spin), with D3(BJ) added. From 15 choices of reacting atoms it relaxed 112 poses with the bonds half made, tried to climb from 17 of them to saddles, and drove the bonds from 10 other starts, and found 14 paths, repeats included. One of the lowest paths was then tried in DFT. A lower path, or another reaction altogether, may exist. Any barrier between the gas and the path's start wasn't searched for in DFT. Beside those counts, a second search from 40 new starts, with another learned potential, offered DFT two further paths. The lowest product was sought from poses of the whole gas, and then by 207 relaxations in another learned potential, with the fragments set down at random sites or as in like cases' products. DFT relaxed 3 of the forms that those searches gave. The times that are listed leave out those searches' runs on the potentials.", "zero_point_terms": "They are harmonic, from the vibrations of 12 atoms at and around the reacting bonds, with all the others held. DFT's are from central differences of 0.03 Å, which soften the turning of an X–H, so that a free H₂'s or HF's reads up to about 200i cm⁻¹. "}, "known_errors": ["This sort of step hasn't been checked against measurements. Where 17 saddles from the same search were set against experiments, mostly for small molecules on silicon and metals, r²SCAN+rVV10's energy from the gas was off by 0.38 eV on average (70% of their mean size), and too low in 16. These checks, and any counts of repeated searches, are from calculations in our DFT code, another code. The quickest 26 of 28 steps that were searched afresh in both codes had the same sort of outcome, though in one a search found only a part of the path. Their r²SCAN+rVV10 barriers and other energies differed by a mean 0.018 eV (under 2%), and by at most 0.05 eV but for two reaction energies (0.13 and 0.28 eV), whose searches probably found different products. The other 2 weren't compared.", "In a random 44 steps with a whole barrier, a harder search from another seed moved that by a mean 0.04 eV (3%), and lowered no highest saddle by over 0.05 eV, but in two it found only a barrier 0.3 or 0.5 eV (5 or 48%) higher. Of eight with a partial or stray path, it lowered one by 1.05 eV (75% of those barriers' mean). Of 11 with no barrier, it gave a saddle in one. ", "Energies are electronic ones, extrapolated to no smearing, with no zero-point, thermal or entropy terms and no spin–orbit coupling. They hold for this slab and coverage, and the slab's size wasn't varied for this case."], "reacting_bonds": {"mechanism_searched": "One C–F bond parts. The halves were drawn towards open atoms of the surface, but are free to end anywhere, or to part further.", "site_and_mechanism": "with F drawn to Zr and C to O", "bonds_to_break": ["F111–C109"], "pairs_that_the_search_drew_together": ["Zr97–F111", "O107–C109"]}, "outcome": "No barrier was found along this path. DFT followed it downhill to the reacted state. It starts 0.23 eV below the reactants apart, with the gas's nearest atom 3.2 Å from one of the surface's. The gas can also stay whole, as the adsorbed complex, and the barrier from that is unknown. The lowest product found with no other bond of the gas parted is COF (on 1 O and 1 Zr) + F (on 3 Zr). ", "values": [{"quantity": "barrier from the path's start to its end", "definition": "No saddle was found, in r²SCAN+rVV10. The other methods didn't test that.", "eV": {"r²SCAN+rVV10": 0.0}}, {"quantity": "adsorption energy", "definition": "The energy of the adsorbed complex less that of the reactants apart. It's negative where the gas binds, before it reacts. Only places near the reacting sites were searched.", "eV": {"r²SCAN+rVV10": -0.76, "HSE06-D3(BJ)": -0.6, "rev-vdW-DF2": -0.58, "RPBE": 0.2}, "agreement": "The slab's 3 methods with dispersion agree on the sign, and span 0.18 eV, or 24% of r²SCAN+rVV10's value. RPBE, without dispersion, has the opposite sign to r²SCAN+rVV10.", "zero_point_term_to_add_eV": {"r²SCAN+rVV10": 0.03}}, {"quantity": "reaction energy", "definition": "The energy of the path's end less that of the reactants apart. It's negative where the step releases energy. The product is the minimum in which this path ends, and may not be the lowest.", "eV": {"r²SCAN+rVV10": -3.07, "HSE06-D3(BJ)": -3.01, "rev-vdW-DF2": -2.74, "RPBE": -1.83}, "agreement": "The slab's 3 methods with dispersion agree on the sign, and span 0.33 eV, or 11% of r²SCAN+rVV10's value. RPBE, without dispersion, has the same sign as r²SCAN+rVV10.", "zero_point_term_to_add_eV": {"r²SCAN+rVV10": 0.07}}, {"quantity": "reaction energy to the lowest product found", "definition": "The energy of the same bond's splitting, to the lowest product of a separate search over sites and conformers, which a learned potential proposed and DFT relaxed. No path to that product was calculated. This case's series take this value. In it C109 is bonded to O110, O107, F112 and Zr97; F111 is bonded to Zr90, Zr97 and Zr82.", "eV": {"r²SCAN+rVV10": -3.23, "HSE06-D3(BJ)": -3.03, "rev-vdW-DF2": -2.89, "RPBE": -1.96}, "agreement": "The slab's 3 methods with dispersion agree on the sign, and span 0.34 eV, or 11% of r²SCAN+rVV10's value. RPBE, without dispersion, has the same sign as r²SCAN+rVV10."}], "states": {"about": "All of these are r²SCAN+rVV10's, unless a key names another method. An atom's number is its place in the cell, and a bonded neighbour is any atom within about 1.3 times the sum of the covalent radii, which at a saddle can be a mere contact. Energies count from the surface before the step, with any arriving gas far away. Stiff vibrations are the harmonic ones above 1300 cm⁻¹, of the atoms around the reacting bonds alone. A slab's gap and edges are those of the whole thin slab at its k-points, surface states and underside included, so they aren't the material's own. Where a molecule has no bound empty level, its LUMO is a state of its box. The dipole is the whole cell's, and is positive where its positive end is on top. Bader's charges are from VASP's smooth valence density, in basins that critic2 found, and in tests lay up to 0.23 e from those of our DFT code (about 6% of Si's, and 10% of H's). ", "in_order": [{"state": "the surface before the step", "is": "a minimum", "bonded_neighbours_Å": {"Zr97": "O107 1.98, O73 2.00, O94 2.13, O76 2.26, O103 2.27, O100 2.28", "O107": "Zr97 1.98, Zr83 1.98"}, "bader_charges_e": {"Zr97": 2.64, "O107": -1.21}, "gap_eV": {"r²SCAN+rVV10": 4.16, "HSE06-D3(BJ)": 5.25}, "band_edges_from_the_vacuum_eV": {"r²SCAN+rVV10": {"highest_filled": -6.88, "lowest_empty": -2.72}, "HSE06-D3(BJ)": {"highest_filled": -7.57, "lowest_empty": -2.32}}, "dipole_e_Å": 0.0}, {"state": "the arriving gas", "is": "a molecule of COF₂", "lengths_Å": {"F111–C109": 1.32}, "stiff_vibrations_per_cm": [1967], "bonded_neighbours_Å": {"C109": "O110 1.17, F111 1.32, F112 1.32", "F111": "C109 1.32"}, "bader_charges_e": {"C109": 2.46, "F111": -0.65}, "homo_lumo_gap_eV": {"r²SCAN+rVV10": 7.49, "HSE06-D3(BJ)": 9.05}}, {"state": "the adsorbed complex", "is": "a minimum off the path, the lowest that was found with the gas whole, which may lie at another site", "energy_eV": -0.76, "lengths_Å": {"F111–C109": 1.31, "O110–Zr88": 2.57, "F111–Zr93": 2.87}, "stiff_vibrations_per_cm": [1859], "bonded_neighbours_Å": {"Zr88": "O96 2.05, O77 2.12, O79 2.13, O101 2.15, O67 2.15, O86 2.20, O110 2.57", "Zr93": "O72 2.02, O86 2.08, O105 2.11, O96 2.18, O81 2.22, O100 2.23", "C109": "O110 1.19, F112 1.29, F111 1.31", "O110": "C109 1.19, Zr88 2.57", "F111": "C109 1.31"}, "bader_charges_e": {"Zr88": 2.66, "Zr93": 2.64, "C109": 2.49, "O110": -1.23, "F111": -0.66, "sum over the atoms from the gas": -0.03}, "gap_eV": {"r²SCAN+rVV10": 3.99, "HSE06-D3(BJ)": 5.15}, "dipole_e_Å": 0.29, "other_bonds_since_the_reactants": "Zr88–O110 formed"}, {"state": "the path's start", "is": "no minimum, but the point from which DFT's free relaxation began, as the potential's search placed it", "energy_eV": -0.23, "lengths_Å": {"F111–C109": 1.32, "Zr97–F111": 4.34, "O107–C109": 3.22}}, {"state": "the path's end", "is": "a minimum", "energy_eV": -3.07, "lengths_Å": {"F111–C109": 2.84, "Zr97–F111": 1.94, "O107–C109": 1.27}, "stiff_vibrations_per_cm": [1386, 1682], "bonded_neighbours_Å": {"Zr97": "F111 1.94, O94 2.07, O76 2.13, O73 2.16, O103 2.20, O100 2.31, O107 2.47", "O107": "C109 1.27, Zr83 2.22, Zr97 2.47", "C109": "O110 1.23, O107 1.27, F112 1.32", "F111": "Zr97 1.94"}, "bader_charges_e": {"Zr97": 2.71, "O107": -1.3, "C109": 2.44, "F111": -0.71, "sum over the atoms from the gas": -0.18}, "gap_eV": {"r²SCAN+rVV10": 4.18, "HSE06-D3(BJ)": 5.27}, "dipole_e_Å": -0.38, "other_bonds_since_the_reactants": "Zr89–O110 formed, and Zr97–O107 parted"}]}, "structures": {"about": "Positions in Å of the reacting groups and the atoms that hold them, with the vacuum along +z. The minima and saddles are r²SCAN+rVV10's. The slab is periodic in its plane, so two bonded atoms may be printed a cell apart.", "the path's start": "O73 0.41 10.19 12.33; O76 -2.40 11.05 12.66; Zr83 2.10 9.24 13.39; Zr89 2.70 13.17 13.39; O94 0.77 12.64 13.87; Zr97 -0.52 10.95 13.92; O100 -1.75 9.06 14.28; O103 -1.67 12.86 14.37; O107 1.00 10.07 14.84; C109 1.29 10.45 18.02; O110 1.52 11.58 17.81; F111 0.09 9.91 18.09; F112 2.17 9.51 18.27", "the path's end": "O73 0.41 9.99 12.45; O76 -2.40 11.05 12.70; Zr83 2.21 9.13 13.21; Zr89 2.67 13.11 13.49; O94 0.65 12.56 13.62; Zr97 -0.70 11.03 13.98; O100 -1.75 8.99 14.20; O103 -1.73 12.95 14.30; O107 1.41 10.22 14.98; C109 1.95 11.03 15.78; O110 2.47 12.11 15.55; F111 -0.89 11.00 15.91; F112 1.96 10.62 17.04"}, "run_times": ["search for the step's paths with the learned potential PET-MAD and D3(BJ) (112 atoms): 2,266 s on 16 vCPUs (AMD EPYC).", "starts for a second search with the learned potential PET-MAD and D3(BJ) (112 atoms): 390 s on 8 vCPUs (Intel Xeon).", "searches for saddles and their ends with a learned potential, and not DFT (112 atoms): 106 s on one shared H100.", "single points on a second search's paths with the learned potential PET-MAD and D3(BJ) (112 atoms): 150 s on 4 vCPUs (Intel Xeon).", "r²SCAN+rVV10 relaxation in VASP, with the learned potential PET-MAD choosing the steps (108 atoms): 798 s on 16 vCPUs (AMD EPYC).", "r²SCAN+rVV10 single point in VASP, after a rough start in RPBE, 9 runs (108 to 112 atoms): 279 to 585 s each on 32 vCPUs (AMD EPYC, Intel Xeon).", "r²SCAN+rVV10 relaxation of a molecule in VASP, with the learned potential PET-MAD choosing the steps (4 atoms): 619 s on 8 vCPUs (AMD EPYC).", "r²SCAN+rVV10 single point of a molecule in VASP, after a rough start in RPBE (4 atoms): 80 s on 8 vCPUs (AMD EPYC).", "r²SCAN+rVV10 search for saddles and their ends in VASP, with the learned potential PET-MAD choosing the steps (112 atoms): 2,775 s on 32 vCPUs (Intel Xeon).", "r²SCAN+rVV10 relaxation in VASP, with the learned potential PET-MAD choosing the steps, 6 runs (112 atoms): 364 to 934 s each on 32 vCPUs (AMD EPYC, Intel Xeon).", "rev-vdW-DF2 single point in VASP, after a rough start in RPBE, 4 runs (108 to 112 atoms): 248 to 478 s each on 16 vCPUs (AMD EPYC, Intel Xeon).", "RPBE single point in VASP, after a rough start in RPBE, 4 runs (108 to 112 atoms): 239 to 451 s each on 16 vCPUs (AMD EPYC, Intel Xeon).", "HSE06-D3(BJ) single point in VASP, after a rough start in RPBE, 4 runs (108 to 112 atoms): 632 to 1,151 s each on 32 vCPUs (AMD EPYC, Intel Xeon).", "rev-vdW-DF2 single point of a molecule in VASP, after a rough start in RPBE (4 atoms): 43 s on 8 vCPUs (AMD EPYC).", "RPBE single point of a molecule in VASP, after a rough start in RPBE (4 atoms): 26 s on 8 vCPUs (AMD EPYC).", "HSE06-D3(BJ) single point of a molecule in VASP, after a rough start in RPBE (4 atoms): 36 s on 8 vCPUs (AMD EPYC).", "r²SCAN+rVV10 force constants by finite differences in VASP, 3 runs (108 to 112 atoms): 4,778 to 10,133 s each on 32 vCPUs (AMD EPYC).", "r²SCAN+rVV10 force constants by finite differences in VASP (4 atoms): 555 s on 8 vCPUs (AMD EPYC)."]}